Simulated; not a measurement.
{"formula": "BaZrS3", "space_group": "Pnma", "property": "the gap's shift by zero-point motion and by warming, and its slope", "method": {"name": "the gap with temperature, starting from the crystal as relaxed in r²SCAN+rVV10", "program": "VASP 6.6.1; our DFT code; the learned potential PET-OMAD", "settings": {"functional": "r2SCAN"}, "run_in": "r²SCAN", "in_general": "Second-order perturbation theory (Allen, Heine and Cardona, non-adiabatic) shifts the ground state's band edges by PBEsol's or r²SCAN's harmonic phonons, corrected for long polar waves. Thermal expansion comes from a learned potential, which relaxes the crystal itself, and its effect from the ground state's method. Anharmonicity, spin–orbit coupling and excitons are omitted. PBE's zero-point shifts mostly lie within 25% of measured ones (Miglio and others, 2020), and slopes are usually too gentle. A run that names no functional takes r²SCAN where the tool allows that for the crystal, and otherwise PBEsol. In our tests on 15 crystals, r²SCAN's zero-point shifts were 40% over measured ones at the median. PBEsol's shifts are ABINIT's or Quantum ESPRESSO 7.5's, with our own pseudopotentials. r²SCAN's are VASP's, from displaced supercells. Our scripts join the sums and work out α, the expansion, supercells' force constants and, outside ABINIT, the longest waves."}, "values": {"zero-point_shift_of_the_gap_with_r²SCAN's_phonons_in_meV": null, "shift_of_the_gap_at_300_K_from_the_static_crystal's_with_r²SCAN's_phonons_in_meV": null, "change_of_the_gap_with_temperature_near_300_K_with_r²SCAN's_phonons_in_meV/K": null, "change_of_the_gap_with_temperature_near_300_K_at_a_fixed_lattice_with_r²SCAN's_phonons_in_meV/K": -0.083, "zero-point_shift_of_the_gap_at_a_fixed_lattice_with_r²SCAN's_phonons_in_meV": -101, "shift_of_the_gap_at_300_K_at_a_fixed_lattice_with_r²SCAN's_phonons_in_meV": -99, "band_gap_at_300_K_with_r²SCAN's_phonons_in_eV": null, "Fröhlich_coupling_α_of_the_more_strongly_coupled_carrier_with_r²SCAN's_phonons": 1.6}, "structure": {"cell": {"a": 7.098, "b": 9.993, "c": 7.011}, "sites": [["Ba", "4c", 0.0467, 0.25, 0.4902], ["Zr", "4a", 0, 0, 0], ["S", "4c", 0.4951, 0.25, 0.5633], ["S", "8d", 0.2105, 0.533, 0.7105]], "relaxed_in": "r²SCAN+rVV10", "starting_structure": "a calculated one from the Materials Project"}, "notes_on_the_results": {"notes": ["The gap with temperature, by the non-adiabatic theory of Allen, Heine and Cardona in VASP, with r²SCAN's electrons and harmonic phonons in the ground state's own cell. Between the ground state's band edges this calculation has a gap of 1.35 eV.", "At a fixed lattice, zero-point motion moves the valence edge (at Γ) by +71 meV and the conduction edge (at Γ) by −30, and so the gap by −101. At 300 K these are +105, +6 and −99 meV.", "For comparison, the long-range field of polar phonons alone would bind a hole by 65 meV (α = 1.6, with ⟨√m⟩² = 0.78 electron masses), and an electron by 45 meV (α = 1.1, with ⟨√m⟩² = 0.36 electron masses). That is Fröhlich's αħω, with ε∞ = 8.3, ε₀ = 45.5 and a mean polar phonon of 40 meV. The Born charges and ε∞ are by perturbation theory in our DFT code, with r²SCAN.", "The phonons' mean energy is 22 meV. The atoms' root mean square displacements along one axis at 0 and 300 K are, in pm: S 5.6 and 11.1; Zr 3.9 and 9.1; Ba 4.4 and 12.3.", "The thermal expansion is left out, since in the learned potential PET-OMAD, which relaxes the structure in place of DFT, some modes change so steeply with strain that the approximation fails by 300 K, as it does near a soft mode or in a very anharmonic crystal. Taken at face value it gives a mean linear coefficient of 5.3 × 10⁻⁶/K.", "Without the expansion there are no totals. At a fixed lattice, the gap changes by −0.083 meV/K near 300 K.", "The phonons were calculated in one supercell, of 40 atoms and with one wave vector for its electrons, and interpolated to a mesh of 10×8×10, with a correction for longer polar waves. Halving that mesh moves the shifts at 0 and 300 K by 28 and 15 meV, and the slope by 0.08 meV/K, so they are rough. Another valley lies close to the valence edge, and may shift differently. The sum's broadening, of 20 meV, makes the polar phonons' part of the slope a tenth or two too steep."]}, "run_times": {"this_calculation": ["Our DFT code, r²SCAN single point (20 atoms, 72 k-points): 30 s on 4 vCPUs (Intel Xeon).", "Our DFT code, r²SCAN DFPT permittivity and Born charges with their ground state (20 atoms, 72 k-points, further k-points of its own for the field's response): 1.7 min on 16 vCPUs (AMD EPYC).", "The learned potential PET-OMAD, relaxation, and quasi-harmonic phonons in supercells (20-atom unit cell): 2.8 min on 4 vCPUs (Intel Xeon).", "Our DFT code, r²SCAN+rVV10 single point with band energies, 2 runs (20 atoms, 24 k-points): 8 s (bands at 10 k-points) and 8 s (bands at 11 k-points) on 16 vCPUs (Intel Xeon).", "Our DFT code, r²SCAN+rVV10 single point with band energies, 2 runs (20 atoms, 24 k-points): 9 s (bands at 7 k-points) and 12 s (bands at 2 k-points) on 4 vCPUs (AMD EPYC)."]}}